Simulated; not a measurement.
{"formula": "Ca2Ti3O8", "space_group": "P6_3mc", "property": "electric field gradients and quadrupole couplings", "method": {"name": "r²SCAN", "program": "dft", "known_error": "In our tests on 74 crystals, 83 quadrupole couplings of various elements lay typically 10% from the measured ones, and within 25% four times in five, though small ones can be far off."}, "notes": ["The gradients are for atoms at rest. Vzz is the tensor's principal value of largest size. A coupling is the size of eQVzz/h, for the isotope's tabulated quadrupole moment Q (Stone, IAEA, INDC(NDS)-0833, 2021). A site's number counts its element's sites in the structure's order.", "The remaining notes are on the crystal's structure and ground state.", "The gap in r²SCAN is typically 20 to 30% too narrow, by our tests."], "caution": "The crystal's structure or ground state is in some doubt; see the notes after the results.", "values": {"sites": {"Ca1": {"Vzz_1e21_V_per_m2": -0.66, "asymmetry": 0.0, "isotope": "43Ca", "quadrupole_coupling_size_MHz": 0.649, "highest_NQR_line_MHz": 0.139}, "Ca2": {"Vzz_1e21_V_per_m2": -4.14, "asymmetry": 0.0, "isotope": "43Ca", "quadrupole_coupling_size_MHz": 4.08, "highest_NQR_line_MHz": 0.875}, "Ti": {"Vzz_1e21_V_per_m2": 6.09, "asymmetry": 0.23, "Vzz_axis": "at 81° to its shortest bond (to O)", "isotope": "49Ti", "quadrupole_coupling_size_MHz": 36.4, "highest_NQR_line_MHz": 7.75}, "O1": {"Vzz_1e21_V_per_m2": -1.61, "asymmetry": 0.0, "isotope": "17O", "quadrupole_coupling_size_MHz": 0.999, "highest_NQR_line_MHz": 0.3}, "O2": {"Vzz_1e21_V_per_m2": -2.29, "asymmetry": 0.0, "isotope": "17O", "quadrupole_coupling_size_MHz": 1.41, "highest_NQR_line_MHz": 0.424}, "O3": {"Vzz_1e21_V_per_m2": -2.76, "asymmetry": 0.05, "isotope": "17O", "quadrupole_coupling_size_MHz": 1.71, "highest_NQR_line_MHz": 0.512}, "O4": {"Vzz_1e21_V_per_m2": -4.15, "asymmetry": 0.27, "isotope": "17O", "quadrupole_coupling_size_MHz": 2.57, "highest_NQR_line_MHz": 0.759}}}, "structure": {"cell": {"a": 6.039, "c": 10.481}, "sites": [["Ca", "2b", "1/3", "2/3", 0], ["Ca", "2b", "1/3", "2/3", 0.4056], ["Ti", "6c", 0.163, 0.837, 0.6846], ["O", "2a", 0, 0, 0.0859], ["O", "2b", "1/3", "2/3", 0.785], ["O", "6c", 0.1558, 0.8442, 0.2748], ["O", "6c", 0.4772, 0.5228, 0.5804]], "relaxed_in": "r²SCAN", "starting_structure": "a calculated one from the Materials Project"}, "ground_state": {"method": "r²SCAN", "program": "dft", "energy_above_hull_meV_per_atom": 116, "magnetic_order": "none"}, "notes_on_the_results": {"notes": ["The remaining notes are on the crystal's structure and ground state.", "Another structure of this formula, one from the Materials Project in space group C2/m, lies 107 meV per atom below the crystal."]}, "run_times": {"this_property": ["r²SCAN single point with electric field gradients (26 atoms, 144 k-points): 26 s on 4 vCPUs (AMD EPYC)."]}}